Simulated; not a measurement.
{"formula": "Sc2InB2", "space_group": "Cmmm", "property": "Bader charges", "method": {"name": "r²SCAN, with Bader's analysis of the density", "program": "our DFT code", "known_error": "In our tests on over 100 crystals, our DFT code's and VASP's mean charges of an element differed by 0.01 e in the median, and by about 0.3 e at most, in perchlorates, where our DFT code's match a calculation with all the electrons."}, "notes": ["A Bader charge is not an oxidation state: in a salt it's usually smaller, and in an alloy it also counts how the atoms share the space.", "Our own script averages the atoms' charges, and gives any maximum of the density on a bond between two like atoms of a non-metal or metalloid to those atoms.", "Electrons between the atoms, as in an electride, count as an atom's unless the density has a maximum there."], "structure": {"cell": {"a": 3.203, "b": 12.579, "c": 3.634}, "sites": [["Sc", "4i", 0, 0.1471, 0], ["In", "2c", 0.5, 0, 0.5], ["B", "4j", 0, 0.2797, 0.5]], "relaxed_in": "r²SCAN", "starting_structure": "a calculated one from the Open Quantum Materials Database"}, "values": {"mean_charges_e": {"Sc": 1.5, "In": -0.79, "B": -1.1}, "mean_basin_volumes_Å3": {"Sc": 10.8, "In": 26.3, "B": 12.7}}, "ground_state": {"method": "r²SCAN", "program": "our DFT code", "energy_above_hull_meV_per_atom": 98, "magnetic_order": "none"}, "run_times": {"this_property": ["Our DFT code, r²SCAN single point with Bader charges (5 atoms, 1,120 k-points): 18 s on 4 vCPUs (Intel Xeon)."]}}